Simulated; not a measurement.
{"formula": "TlICl5", "space_group": "C2/c", "property": "orbital make-up of the electronic states", "method": {"name": "r²SCAN+rVV10, with Löwdin's projections of the states", "program": "our DFT code", "known_error": "In our tests on 61 crystals, our DFT code and VASP agreed within 0.05 eV on a centre and 1 point on a share nine times in ten, but another choice of orbitals often changes a share by 10 to 60% of itself, and typically moves a centre by 0.1 eV, or by 0.3 for an early metal's d and 0.7 for a metal's p."}, "notes": ["Our DFT code projects the states on free atoms' orbitals, made orthogonal by Löwdin's method, and our own script averages over energy, so counts and shares are approximate.", "A shell's centre is the mean energy of the middle 80% of its filled states, over all its element's atoms, and its marks are the means around their 10% and 90% points. Its count includes its share of the bonds, so a formally empty shell has one too.", "Energies are from the Fermi level, and states are counted down to −17 eV. A shell may have gaps between its marks, so its centre is a mean and needn't be a level. Weight in a distant band can pull a mark far out, and the centre too.", "Densities of states are of both spins, and are converged to about 5%, except beside narrow peaks and in dips. Those at the Fermi level are averaged over about 0.1 eV, so beside a steep edge they take in its tail.", "The rest of the states lies in shells that aren't named, such as most elements' outer s, or in no orbital, as between the atoms.", "These states are calculated without spin–orbit coupling, which would split I 5p and Tl 6p."], "caution": "The crystal's structure or ground state is in some doubt; see the notes after the results.", "structure": {"cell": {"a": 14.092, "b": 5.204, "c": 11.753, "beta": 101.45}, "sites": [["Tl", "4e", 0, 0.403, 0.25], ["I", "4c", 0.25, 0.25, 0], ["Cl", "4e", 0, -0.1004, 0.25], ["Cl", "8f", 0.0844, 0.2939, 1.0442], ["Cl", "8f", 0.2115, 0.6045, 0.8503]], "relaxed_in": "r²SCAN+rVV10", "starting_structure": "a calculated one from the Alexandria database"}, "values": {"filled_shells": {"Tl 6s": {"electrons_per_atom": 1.5, "centre_eV": -4.5, "lower_mark_eV": -8.2, "upper_mark_eV": -0.5}, "Tl 6p": {"electrons_per_atom": 1.1, "centre_eV": null, "lower_mark_eV": null, "upper_mark_eV": -2.1}, "I 5p": {"electrons_per_atom": 3.9, "centre_eV": null, "lower_mark_eV": null, "upper_mark_eV": -0.7}, "Cl 3p": {"electrons_per_atom": 5.3, "centre_eV": -2.45, "lower_mark_eV": -5.1, "upper_mark_eV": -1.3}}, "states_at_the_fermi_level_per_eV_per_atom": 0.095, "mean_states_per_eV_per_atom_in_ranges_from_the_fermi_level": {"−1.5 to 0 eV": 0.5, "−0.3 to 0 eV": 0.11, "0 to 0.3 eV": 0.089, "0 to 1.5 eV": 0.093}, "shares_at_the_fermi_level_percent": {"Cl 3p": 49, "Tl 6s": 36, "I 5p": 6, "Tl 6p": 4, "the rest": 6}, "states_at_the_fermi_level_per_eV_per_atom_of_its_element": {"Tl 6s": 0.24, "Tl 6p": 0.026, "I 5p": 0.041, "Cl 3p": 0.065}}, "ground_state": {"method": "r²SCAN+rVV10", "program": "our DFT code", "energy_above_hull_meV_per_atom": 96, "magnetic_order": "none"}, "notes_on_the_results": {"notes": ["Part of Tl 6p lies far down, among the s bands, which pull its lower mark down to −15.4 eV, and can pull its centre too, which comes out at −7.05 eV, so neither is given as a value.", "Part of I 5p lies far down, among the s bands, which pull its lower mark down to −9.5 eV, and can pull its centre too, which comes out at −4.13 eV, so neither is given as a value.", "Within 1.5 eV of the Fermi level the density of states, per eV and atom and averaged over about 0.1 eV, is highest (1.43) at the lower end of that range. Within 1.5 eV of the Fermi level it is lowest (0.061) at the upper end of that range.", "The remaining notes are on the crystal's structure and ground state.", "The crystal's relaxation moved far from the starting structure.", "The crystal's strongest bonds, judged by their lengths, formed layers before its relaxation, and now form a three-dimensional network.", "In our runs, under 1% of the halogen-rich crystals that began from a measured structure were metals without moments. So the real crystal may distort, split its valences or take moments, and have a gap, though HSE06 seldom opened one in such a metal's own structure."]}, "run_times": {"this_property": ["Our DFT code, r²SCAN+rVV10 single point with density of states (14 atoms, 147 k-points, 1,176-point k-mesh for the density of states): 44 s on 16 vCPUs (AMD EPYC)."]}}